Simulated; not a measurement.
{"series": "Rh through sheets with a divacancy", "what_changes": "the sheet", "about": "These values are gathered from the members' own records, and the series may have further members that aren't given here. A pair of members is compared in the methods that have both. The methods disagree on it if two put it in opposite orders, each by more than any stated margin, and it's otherwise too close to tell if one is within that margin. Signs are counted likewise. A percentage is null where the mean size is within the margin. Agreement between methods doesn't show that they're right.", "quantities": [{"quantity": "the barrier for one neutral atom to pass through, from where it lands on the upper face (0 where it falls into the opening; a low one can hide a deep trap, as it leaves out the energy to get away), in eV", "methods_and_checks": ["Plane-wave PAW DFT in our DFT code, on a neutral, free-standing sheet. r²SCAN+rVV10 (in TaS₂ and NbS₂, rev-vdW-DF2) relaxed the minima and paths, which the learned potential PET-MAD-S 1.6 proposed, and the other functionals are single points at its structures. The barriers are unchecked, as we found no measured one for a metal's passage through a known opening. Against related measurements, mostly on supported sheets or bulk crystals, r²SCAN+rVV10 missed two of our marks. Taking a top under the free atom's energy plus 0.3 eV as passable, it gave 4 of 5 reported outcomes (3 of them inferred with DFT's help), but not the only one that was blocked, Au at bilayer silica. For K on graphene it gave a binding 46% (0.46 eV) stronger, and a height just over 7% lower, than those on graphite, against marks of 25% and 7%. It met our marks on 6 bond lengths in graphene's holes (1.2% off on average; 4 are EXAFS fits of N-doped carbon powders) and on adatoms' sites and magnetism (5 of 6 right, but not Co's site). The search can miss a lower path or minimum. A second one, with other random starts and twice the effort, moved 5 of 58 random cases' barriers by over 0.1 eV: one down by 0.4 eV (53%), and four up by 8 to 14%. Another learned potential led DFT to a barrier over 0.1 eV lower in 2 of 27 (by 4 to 5%), and to such a deeper minimum in 1 of 28 (by 7% of its binding). Cells about twice as large moved 10 barriers by 0.05 eV on average (1.5% of their mean, but 45% of the smallest), and their binding energies by up to 7%, though the cases that depend most on the k-mesh weren't among them. In 4 cases VASP, on the same structures, differed by up to 0.02 eV in the barrier (at most 8%) and up to 0.13 eV in the binding energy (29% of that one)."], "members": [{"member": "graphene", "note": "In r²SCAN+rVV10 the opening holds the atom 5.5 eV more tightly than the perfect sheet does, so getting away costs more than passing.", "r²SCAN+rVV10": 0.7, "HSE06+rVV10": 0.63, "rev-vdW-DF2": 0.71, "RPBE": 0.88}, {"member": "monolayer h-BN", "note": "In r²SCAN+rVV10 the opening holds the atom 6.8 eV more tightly than the perfect sheet does, so getting away costs more than passing.", "r²SCAN+rVV10": 0.71, "HSE06+rVV10": 0.66, "rev-vdW-DF2": 0.77, "RPBE": 0.8}], "agreement": {"margin": 0.1, "all methods": {"on_each_member's_sign": {"agree": 2, "disagree": 0}, "on_each_pair's_order": {"agree": 0, "disagree": 0, "too_close_to_tell": 1}}, "HSE06+rVV10 against r²SCAN+rVV10": {"on_each_member's_sign": {"agree": 2, "disagree": 0}, "on_each_pair's_order": {"agree": 0, "disagree": 0, "too_close_to_tell": 1}, "mean_difference": -0.06, "mean_absolute_difference_as_percent_of_the_mean_size": 8.5, "mean_absolute_difference_in_changes_between_members_as_percent_of_their_mean_size": null}, "rev-vdW-DF2 against r²SCAN+rVV10": {"on_each_member's_sign": {"agree": 2, "disagree": 0}, "on_each_pair's_order": {"agree": 0, "disagree": 0, "too_close_to_tell": 1}, "mean_difference": 0.035, "mean_absolute_difference_as_percent_of_the_mean_size": 5.0, "mean_absolute_difference_in_changes_between_members_as_percent_of_their_mean_size": null}, "RPBE against r²SCAN+rVV10": {"on_each_member's_sign": {"agree": 2, "disagree": 0}, "on_each_pair's_order": {"agree": 0, "disagree": 0, "too_close_to_tell": 1}, "mean_difference": 0.135, "mean_absolute_difference_as_percent_of_the_mean_size": 19.1, "mean_absolute_difference_in_changes_between_members_as_percent_of_their_mean_size": null}}}, {"quantity": "the atom's binding energy in the deepest minimum that was found at the opening with the sheet's atoms in their places, from the free atom (positive where it binds), in eV", "methods_and_checks": ["Plane-wave PAW DFT in our DFT code, on a neutral, free-standing sheet. r²SCAN+rVV10 (in TaS₂ and NbS₂, rev-vdW-DF2) relaxed the minima and paths, which the learned potential PET-MAD-S 1.6 proposed, and the other functionals are single points at its structures. The barriers are unchecked, as we found no measured one for a metal's passage through a known opening. Against related measurements, mostly on supported sheets or bulk crystals, r²SCAN+rVV10 missed two of our marks. Taking a top under the free atom's energy plus 0.3 eV as passable, it gave 4 of 5 reported outcomes (3 of them inferred with DFT's help), but not the only one that was blocked, Au at bilayer silica. For K on graphene it gave a binding 46% (0.46 eV) stronger, and a height just over 7% lower, than those on graphite, against marks of 25% and 7%. It met our marks on 6 bond lengths in graphene's holes (1.2% off on average; 4 are EXAFS fits of N-doped carbon powders) and on adatoms' sites and magnetism (5 of 6 right, but not Co's site). The search can miss a lower path or minimum. A second one, with other random starts and twice the effort, moved 5 of 58 random cases' barriers by over 0.1 eV: one down by 0.4 eV (53%), and four up by 8 to 14%. Another learned potential led DFT to a barrier over 0.1 eV lower in 2 of 27 (by 4 to 5%), and to such a deeper minimum in 1 of 28 (by 7% of its binding). Cells about twice as large moved 10 barriers by 0.05 eV on average (1.5% of their mean, but 45% of the smallest), and their binding energies by up to 7%, though the cases that depend most on the k-mesh weren't among them. In 4 cases VASP, on the same structures, differed by up to 0.02 eV in the barrier (at most 8%) and up to 0.13 eV in the binding energy (29% of that one)."], "members": [{"member": "graphene", "r²SCAN+rVV10": 6.88, "HSE06+rVV10": 6.49, "rev-vdW-DF2": 6.79, "RPBE": 5.51}, {"member": "monolayer h-BN", "r²SCAN+rVV10": 7.76, "HSE06+rVV10": 7.51, "rev-vdW-DF2": 7.98, "RPBE": 6.88}], "agreement": {"margin": 0.1, "all methods": {"on_each_member's_sign": {"agree": 2, "disagree": 0}, "on_each_pair's_order": {"agree": 1, "disagree": 0}}, "HSE06+rVV10 against r²SCAN+rVV10": {"on_each_member's_sign": {"agree": 2, "disagree": 0}, "on_each_pair's_order": {"agree": 1, "disagree": 0}, "mean_difference": -0.32, "mean_absolute_difference_as_percent_of_the_mean_size": 4.4, "mean_absolute_difference_in_changes_between_members_as_percent_of_their_mean_size": 15.9}, "rev-vdW-DF2 against r²SCAN+rVV10": {"on_each_member's_sign": {"agree": 2, "disagree": 0}, "on_each_pair's_order": {"agree": 1, "disagree": 0}, "mean_difference": 0.065, "mean_absolute_difference_as_percent_of_the_mean_size": 2.1, "mean_absolute_difference_in_changes_between_members_as_percent_of_their_mean_size": 35.2}, "RPBE against r²SCAN+rVV10": {"on_each_member's_sign": {"agree": 2, "disagree": 0}, "on_each_pair's_order": {"agree": 1, "disagree": 0}, "mean_difference": -1.12, "mean_absolute_difference_as_percent_of_the_mean_size": 15.4, "mean_absolute_difference_in_changes_between_members_as_percent_of_their_mean_size": 55.7}}}]}